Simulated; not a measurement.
{"formula": "C2H4N8O2Zn", "space_group": "C2/c", "property": "lattice thermal conductivity", "of": {"temperature_K": 300}, "method": {"name": "the phonons' Boltzmann equation with three-phonon, four-phonon and isotope scattering, and wave-like tunnelling between branches, on forces from r²SCAN+rVV10", "program": "The DFT code, phono3py 4.13 and FourPhonon 1.3, with our own scripts for the force constants", "known_error": "In our tests near 300 K, some in PBEsol, crystals that were too anharmonic for this method or had imaginary modes came out at 0.3 to 4 times the measured value."}, "notes": ["An element's sites are numbered in the order in which the structure lists them.", "Wavevectors q are in the reciprocal axes of the conventional cell. After ≡ comes the shortest equivalent one.", "The remaining notes are on the crystal's structure and ground state.", "The gap in r²SCAN+rVV10 is typically 20 to 30% too narrow, by our tests."], "caution": "Some of these results are doubtful; see the notes after them.", "structure": {"cell": {"a": 10.687, "b": 10.424, "c": 7.486, "beta": 127.69}, "sites": [["Zn", "4e", 0, 0.2138, 0.25], ["C", "8f", 0.0835, 0.4943, 0.3418], ["O", "8f", 0.005, 0.2211, 0.5284], ["N", "8f", 0.1638, 0.3842, 0.4025], ["N", "8f", 0.1755, 0.4093, 0.9759], ["N", "8f", 0.1834, 0.038, 0.8757], ["N", "8f", 0.1906, 0.0848, 0.42], ["H", "8f", 0.0458, 0.1504, 0.6367], ["H", "8f", 0.0771, 0.2686, 0.9779]], "relaxed_in": "r²SCAN+rVV10", "starting_structure": "a measured one from the Crystallography Open Database"}, "values": {"conductivity_W_per_m_K": null}, "ground_state": {"method": "r²SCAN+rVV10", "program": "dft", "energy_above_hull_meV_per_atom": 230, "magnetic_order": "none"}, "notes_on_the_results": {"notes": ["The conductivity isn't settled, since the calculation gives its phonons a mean width of 19.2% of their frequencies, counting none as over 100%, which is too wide for the method, whose limit is 8%. That width may be the method's error, since the crystal has stiff bonds, with phonons up to 3491 cm⁻¹, and where such bonds swing, as in a molecular ion, this method can overstate four-phonon scattering. Without four-phonon scattering, whose calculated rates are unsure once they are so high, the mean width would be 4.3%. The fitted force constants give no imaginary phonon.", "Much of the heat would pass by tunnelling between modes, which this method overestimates in a crystal of weakly bound layers, chains or molecules. The solution itself came to 1.04 W/(m K), as a mean over directions. That and the figures below may be far off, and count as no values. In our tests, crystals that were too anharmonic mostly came out at 0.4 to 0.9 times their measured conductivities, but CuI at 4 times. The force constants were fitted to the forces in 70 randomly displaced supercells, with Born charges found by perturbation theory with r²SCAN.", "By direction, the solution came to 1.07 W/(m K) along a, 1.08 along b and 0.65 along c, and its principal values are 0.64, 1.08 and 1.39. The lowest lies 3° from c. The lowest isn't settled, since much of it is tunnelling between modes, which this method overestimates across weakly bound layers or chains. The middle principal value, 1.08, may be too high, since 82% of it is tunnelling between modes, which this method overestimates across weakly bound chains or molecules.", "The heat capacity is 2.02 MJ/(m³ K). In displacements as large as classical thermal motion's, the cubic forces are 10% of the harmonic ones. The strongest bonds set that figure, which says little of a loosely held atom. Over all the modes, most of which carry little heat, the phonons' widths are on average 19.2% of their frequencies, and would be 4.3% without four-phonon scattering. Four-phonon collisions make 58% of the scattering of those that carry the heat.", "Half of the heat is carried by phonons below 50 cm⁻¹, and nine tenths below 195, in a spectrum that reaches 3491 and whose widest gap runs from 1642 to 3331. Half is carried by free paths of over 2.0 nm, in modes that hold 1.2% of the heat capacity. Half is carried by phonons that are faster than 2.2 km/s, and half by those that live longer than 0.82 ps. These medians follow whichever modes still carry the heat, so more scattering can raise them.", "By frequency, 50% of the heat is carried below 50 cm⁻¹, and from there, in steps of 25 cm⁻¹, the shares are 17, 7, 8, 4, 3, 3, 2 and 3%, with 5% above 250. By branch, counted from the lowest at each wavevector, the first 6 carry 21, 21, 23, 3, 3 and 2%, and the other 96 together 27%.", "These are the 8 modes with the largest shares of the heat on this mesh of 250 wavevectors, each with its number of equivalent wavevectors, its frequency, speed and lifetime, and their joint share: branch 3 at q = (1/5, 0, −1/5), ×2, 31 cm⁻¹, 3.3 km/s, 6.9 ps, 6.2%; branch 3 at q = (0, 1/5, 0), ×2, 35 cm⁻¹, 5.0 km/s, 3.1 ps, 4.0%; branch 3 at q = (1/5, 1/5, −1/5), ×4, 42 cm⁻¹, 3.6 km/s, 2.0 ps, 3.3%; branch 3 at q = (1/5, 0, 0), ×2, 54 cm⁻¹, 6.0 km/s, 1.1 ps, 2.7%; branch 1 at q = (2/5, 1/5, −1/5), ×4, 28 cm⁻¹, 2.2 km/s, 4.0 ps, 2.0%; branch 2 at q = (2/5, 0, −1/5), ×2, 34 cm⁻¹, 2.4 km/s, 5.1 ps, 1.8%; branch 3 at q = (0, 0, 1/5), ×2, 60 cm⁻¹, 5.4 km/s, 0.81 ps, 1.6%; branch 2 at q = (1/5, 1/5, 0), ×4, 30 cm⁻¹, 2.6 km/s, 1.9 ps, 1.5%. The modes nearest Γ also stand for the longer waves that the mesh misses, so their shares, and those of the lowest frequencies, depend on the mesh. The four-phonon rates are sampled at random, so the lifetime and share of a mode that is scattered mostly that way can be far off.", "It would be 54% higher without four-phonon scattering, the same with one isotope of each element, and the same by relaxation times, which treat every collision as resisting the flow. Tunnelling between modes gives 74% of it, or 0.77 W/(m K), which is left out of the shares of the heat above. Our own correction for the longest sound waves, which phono3py's mesh samples poorly, gives 4% of the conductivity. In grains of 100 nm, whose walls scatter every phonon, it is 1.03 W/(m K), or 99% as much. That includes 0.77 W/(m K) of tunnelling, which was calculated again with the walls' scattering added to the modes' widths. Of the heat in those grains, tunnelling aside, half is carried below 54 cm⁻¹ and nine tenths below 200, and the lowest three branches carry 63%. Tunnelling isn't calculated again for the mean values without four-phonon scattering and with one isotope of each element, but is held at 0.77 W/(m K).", "By the fitted force constants, the lowest optical mode at Γ is 69 cm⁻¹, with 59% of its kinetic energy on N (20% on N3 and 19% on N2) and 22% on O; and the lowest mode of the waves that double the cell, at the zone-boundary point q = (1, 0, 0) ≡ (0, 1, 0), is 34 cm⁻¹, moving the atoms mostly along c, with 40% of its kinetic energy on Zn, 40% on N (15% on N2 and 14% on N1) and 18% on O. Under 40 cm⁻¹ the fit can be off by tens of cm⁻¹, and can hide a weak instability. A mode can be low because its atoms are heavy, so these shares needn't show which atom is held most loosely.", "At 300 K its phonons are strongly damped. Heat then also shifts their frequencies, which is left out, and can change the value by a third or more. The widths and the four-phonon share may be too high, and the conductivity too low, since the crystal has stiff bonds, with phonons up to 3491 cm⁻¹, and where such bonds swing, as in a molecular ion, this method can overstate four-phonon scattering. Hydrogen's zero-point motion is large, and its effect on the force constants is left out. In our test, r²SCAN gave LiH 1.5 times its measured conductivity, and NaH 3 times a pressed pellet's.", "A separate calculation of its harmonic spectrum, by frozen waves, found no imaginary mode at its own wavevectors."]}, "run_times": {"this_property": ["Drawing of randomly displaced supercells: 4 s on 4 vCPUs (AMD EPYC).", "r²SCAN+rVV10 single point, 74 runs: from 4 s (102 atoms, 4 k-points) to 26 s (136 atoms, 4 k-points) on 16 vCPUs, summing to 12 min.", "r²SCAN DFPT permittivity and Born charges with their ground state (34 atoms, 3×3×3 k-mesh, further k-points of its own for the field's response): 11 s on 16 vCPUs (AMD EPYC).", "phono3py and FourPhonon, phonon Boltzmann transport with three-phonon scattering and randomly sampled four-phonon processes, after a fit of force constants to given forces (34 atoms, 250 three-phonon q-points): 22 min on 16 vCPUs (AMD EPYC).", "Together these used 9.0 vCPU-hours."]}}